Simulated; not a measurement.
{"material": "amorphous SiO₂/largely crystalline HfO₂ with an oxide layer of 50% Ge and 50% Zr", "family": "dipole layers between amorphous silica and largely crystalline hafnia", "design": {"dopant": "Ge", "codopant": "Zr", "share": 50}, "added_cations_1e14_per_cm2": {"Ge": 3.63, "Zr": 3.63}, "method": "Learned potentials made this structure. NEP89 quenched the two films, and PET-MAD relaxed them, and then, with every mass set to 25 u, melted the middle of the stack at 5000 K, held it at 3200 K for 4.5 ps, cooled it to 1400 K in 9 ps and then to 100 K, and relaxed it. r²SCAN at 500 eV (PAW, Γ point, dipole correction) then relaxed it for up to 12 steps, towards 0.12 eV/Å. Atoms tagged 0 stayed where the potentials put them, and those tagged 2 moved as one body. The undoped stacks' and crystalline oxides' values were calculated beforehand in the DFT code, with the same PAW files. A threshold shift is the vacuum step of a blank, which is the same stack with a layer of HfO₂, less this stack's.", "check_against_measurements": "This method missed its check: for six elements, differences between mean shifts were 0.32 V off, where 0.25 was allowed and predicting no change gives 0.44. That supports a large change's direction, and not its size. The other quantities are unchecked. No measured shift was compared for Ge. No measured shift was compared for Zr.", "limits": "There is no silicon channel, gate metal or fixed charge, and the layer was put at the interface by hand. The potentials have no explicit long-range electrostatics. PET-MAD's energies favour large dipoles more than r²SCAN's do, so it probably exaggerates differences between layers. The slab's free faces can set its gap. The melt's height is fixed by an assumed volume for each oxide, which the added thickness mostly repeats.", "note": "This is one small glass. Its step scatters from glass to glass by 0.6 to 1.2 V, depending on the layer, so only the mean of many is a prediction. A state's shares are as the DFT code divides it among the atoms, and another division would give other shares.", "zero_of_the_shifts": "The blank only adds HfO₂ to HfO₂, which should shift nothing, yet its vacuum step lies 0.26 ± 0.05 V from that of the stack with no layer, for an unknown cause. So the zero of these shifts is unsure by about that much, and those from the blank were mostly more negative than the measured ones. This layer's mean shift is negative from the blank and positive from the stack with no layer, so the calculation doesn't show which way it moves a threshold.", "threshold_shift_of_all_cells_V": {"mean": -0.046, "standard_error": 0.062, "cells": 127, "mean_from_the_stack_with_no_layer": 0.218}, "r2SCAN": {"vacuum_step_hafnia_less_silica_eV": -2.538, "slab_gap_eV": 3.856, "highest_filled_state_shares": {"O": 0.96, "Si": 0.01, "Hf": 0.0, "Ge": 0.01, "Zr": 0.01}, "lowest_empty_state_shares": {"O": 0.4, "Si": 0.0, "Hf": 0.6, "Ge": 0.0, "Zr": 0.0}, "threshold_shift_V": 1.013, "largest_force_left_eV_per_angstrom": 0.154, "dopants": {"Ge": {"effective_coordination_number": 3.87, "oxygen_bond_angstrom": 1.751, "share_of_its_oxygens_on_Si": 0.19, "share_of_its_oxygens_on_Hf": 0.5}, "Zr": {"effective_coordination_number": 4.48, "oxygen_bond_angstrom": 2.012, "share_of_its_oxygens_on_Si": 0.29, "share_of_its_oxygens_on_Hf": 0.35}}, "Si_O_Si_bridges": 44, "oxygens_on_one_Si": 8, "O_O_bonds": 0}, "structure_from_the_learned_potentials": {"cell_angstrom": [10.5, 10.5, 29.0], "elements": "O Si Si O O O Si O O O O Si O Si Si O Si Si O O O Si Si O O O O O O O O O Si O O O Si Si O O O Si O O O O Si O Si O Si O O O O Si O O Si Si O O Si Si O O Si O Si O O O Hf O O Hf O O Hf O O O Hf Hf Hf O O Hf O O Hf O O Hf O O O Hf O O O O O O Hf Hf O O O O O O O O O O O Hf Hf O O O O O O Hf Hf O O Hf O O Hf Hf Hf O O O O Hf O Hf Hf Hf O Ge O O O O O O Ge O Ge Zr O O O O O O Zr Zr O Zr O Ge", "tags": "110111100111101011111011101101111001010000000011000001100111110010010000122122112221122122111222111111122111211212221221112122122211222221111221111111111111111111111111", "positions_angstrom": [[1.348, 2.431, 9.494], [1.716, 8.012, 9.296], [0.545, 3.571, 8.735], [2.151, 3.229, 18.315], [0.113, 4.681, 9.855], [0.386, 6.764, 14.584], [4.199, 3.56, 12.345], [4.433, 6.752, 5.148], [5.133, 9.379, 5.644], [10.239, 9.333, 15.354], [4.858, 5.494, 9.374], [7.169, 7.039, 12.907], [2.375, 10.023, 15.293], [8.955, 9.348, 6.784], [5.073, 0.682, 11.977], [5.259, 4.156, 5.204], [10.119, 6.125, 10.438], [8.074, 10.119, 12.308], [1.424, 9.28, 12.56], [5.111, 0.95, 10.345], [7.2, 5.932, 11.716], [8.358, 6.497, 8.038], [2.565, 9.841, 11.579], [5.48, 3.924, 11.486], [2.849, 3.414, 11.475], [4.256, 7.725, 7.585], [8.8, 6.519, 9.58], [0.476, 7.486, 10.171], [6.817, 6.023, 7.962], [4.071, 9.928, 12.226], [8.107, 6.446, 14.096], [6.601, 0.308, 12.29], [6.156, 0.444, 9.218], [9.848, 2.943, 7.76], [9.446, 10.3, 7.998], [5.482, 0.037, 15.141], [4.066, 5.213, 5.582], [1.715, 2.336, 11.07], [5.896, 3.523, 7.614], [5.955, 1.586, 5.689], [10.474, 4.151, 5.471], [6.244, 3.152, 6.068], [1.408, 8.662, 7.821], [2.59, 8.597, 5.581], [10.284, 9.016, 5.859], [8.441, 7.936, 7.358], [7.004, 4.378, 11.321], [0.408, 2.511, 11.991], [6.064, 0.06, 6.302], [7.864, 3.404, 5.882], [1.165, 8.214, 6.288], [2.559, 4.74, 5.134], [1.379, 4.453, 7.637], [7.543, 1.358, 9.135], [2.282, 0.878, 11.255], [1.242, 4.994, 6.086], [0.971, 6.608, 6.117], [2.529, 6.619, 9.16], [4.255, 6.337, 13.912], [8.464, 10.496, 9.354], [7.072, 9.562, 9.433], [7.215, 4.19, 9.738], [9.262, 3.897, 6.546], [3.867, 6.323, 8.375], [2.574, 9.056, 10.166], [5.434, 0.229, 7.802], [4.122, 8.143, 5.987], [8.981, 10.387, 10.916], [6.134, 4.733, 8.675], [9.126, 5.378, 7.188], [7.634, 10.082, 6.145], [3.843, 5.244, 7.181], [3.822, 2.101, 18.57], [5.619, 7.596, 22.049], [5.618, 10.319, 21.856], [0.374, 2.21, 18.481], [9.119, 7.595, 22.048], [7.371, 5.11, 23.81], [0.427, 7.364, 18.655], [7.356, 6.161, 20.085], [9.121, 10.319, 21.856], [0.368, 2.669, 23.86], [9.119, 3.817, 23.437], [9.073, 4.754, 19.718], [7.529, 2.08, 18.43], [3.868, 5.11, 23.811], [9.117, 2.345, 22.048], [3.704, 7.36, 18.34], [3.868, 7.918, 23.863], [7.368, 2.668, 23.866], [9.195, 9.987, 19.802], [0.412, 0.955, 20.145], [5.687, 7.844, 18.744], [9.12, 9.066, 23.439], [0.37, 7.918, 23.862], [0.37, 10.36, 23.813], [2.177, 0.693, 18.147], [2.153, 4.739, 19.755], [4.752, 5.361, 17.932], [3.015, 7.319, 13.767], [7.09, 5.987, 16.951], [5.646, 2.7, 17.835], [3.785, 8.807, 19.934], [0.368, 5.11, 23.811], [2.12, 3.816, 23.437], [7.624, 7.408, 18.243], [7.555, 8.867, 19.877], [9.234, 0.714, 18.183], [7.369, 10.359, 23.813], [3.869, 0.856, 20.165], [5.437, 0.085, 17.996], [9.121, 5.07, 21.853], [4.01, 3.593, 19.961], [2.12, 10.318, 21.856], [5.62, 5.07, 21.854], [5.62, 2.345, 22.05], [7.365, 0.905, 20.094], [5.62, 3.816, 23.437], [7.368, 6.481, 22.337], [0.361, 8.851, 20.108], [7.204, 8.89, 16.636], [2.005, 6.062, 18.239], [2.12, 2.344, 22.048], [7.231, 3.674, 19.744], [3.869, 2.669, 23.863], [3.869, 1.23, 22.339], [5.58, 4.897, 19.757], [7.37, 7.918, 23.864], [2.118, 5.07, 21.854], [2.119, 9.066, 23.438], [0.418, 6.18, 20.275], [3.853, 6.16, 20.204], [0.368, 6.48, 22.336], [5.62, 9.066, 23.439], [0.368, 1.23, 22.338], [2.119, 7.596, 22.046], [3.869, 10.36, 23.814], [9.146, 3.27, 18.194], [9.308, 6.139, 18.291], [2.121, 9.934, 19.762], [4.468, 6.122, 15.498], [7.368, 1.23, 22.339], [3.868, 6.481, 22.336], [5.647, 9.656, 19.814], [0.543, 1.638, 16.391], [2.097, 0.852, 16.291], [7.804, 8.518, 12.534], [9.741, 4.108, 14.237], [4.602, 2.014, 12.891], [0.349, 3.7, 19.961], [1.991, 8.57, 18.188], [7.517, 1.4, 16.418], [5.656, 5.24, 16.371], [5.958, 3.834, 15.366], [9.723, 5.802, 13.785], [9.371, 2.522, 13.131], [4.216, 8.391, 16.68], [7.958, 3.346, 12.114], [3.593, 1.858, 16.385], [5.611, 7.075, 13.348], [3.987, 4.805, 13.35], [9.358, 8.691, 17.991], [5.617, 1.936, 15.823], [1.451, 8.464, 14.334], [8.828, 0.522, 13.461], [8.911, 10.13, 16.369], [9.965, 5.938, 12.024], [5.512, 9.476, 16.51]]}, "structure_after_r2SCAN": {"cell_angstrom": [10.5, 10.5, 29.0], "elements": "O Si Si O O O Si O O O O Si O Si Si O Si Si O O O Si Si O O O O O O O O O Si O O O Si Si O O O Si O O O O Si O Si O Si O O O O Si O O Si Si O O Si Si O O Si O Si O O O Hf O O Hf O O Hf O O O Hf Hf Hf O O Hf O O Hf O O Hf O O O Hf O O O O O O Hf Hf O O O O O O O O O O O Hf Hf O O O O O O Hf Hf O O Hf O O Hf Hf Hf O O O O Hf O Hf Hf Hf O Ge O O O O O O Ge O Ge Zr O O O O O O Zr Zr O Zr O Ge", "tags": "110111100111101011111011101101111001010000000011000001100111110010010000122122112221122122111222111111122111211212221221112122122211222221111221111111111111111111111111", "positions_angstrom": [[1.407, 2.449, 9.509], [1.709, 8.001, 9.285], [0.545, 3.571, 8.735], [2.988, 2.332, 18.799], [0.1, 4.672, 9.845], [0.556, 6.495, 14.568], [4.252, 3.36, 12.412], [4.433, 6.752, 5.148], [5.133, 9.379, 5.644], [10.754, 9.05, 15.504], [4.864, 5.504, 9.375], [7.259, 6.877, 13.006], [2.989, 9.375, 15.585], [8.955, 9.348, 6.784], [5.154, 0.544, 11.928], [5.259, 4.156, 5.204], [10.111, 6.111, 10.423], [8.132, 9.947, 12.302], [1.74, 8.908, 12.694], [5.131, 0.863, 10.325], [7.198, 5.823, 11.776], [8.358, 6.497, 8.038], [2.614, 9.723, 11.618], [5.396, 3.865, 11.43], [2.821, 3.266, 11.659], [4.256, 7.725, 7.585], [8.781, 6.512, 9.59], [0.464, 7.474, 10.155], [6.817, 6.023, 7.962], [4.148, 9.804, 12.171], [8.255, 6.284, 14.148], [6.661, 0.136, 12.267], [6.184, 0.39, 9.2], [9.848, 2.943, 7.76], [9.446, 10.3, 7.998], [6.254, -0.705, 15.568], [4.066, 5.213, 5.582], [1.691, 2.245, 11.1], [5.896, 3.523, 7.614], [5.955, 1.586, 5.689], [10.474, 4.151, 5.471], [6.244, 3.152, 6.068], [1.408, 8.662, 7.821], [2.59, 8.597, 5.581], [10.284, 9.016, 5.859], [8.441, 7.936, 7.358], [6.938, 4.295, 11.32], [0.297, 2.475, 11.87], [6.064, 0.06, 6.302], [7.864, 3.404, 5.882], [1.165, 8.214, 6.288], [2.559, 4.74, 5.134], [1.379, 4.453, 7.637], [7.573, 1.3, 9.208], [2.135, 0.746, 11.425], [1.242, 4.994, 6.086], [0.971, 6.608, 6.117], [2.53, 6.613, 9.163], [4.622, 5.873, 14.316], [8.476, 10.416, 9.358], [7.078, 9.497, 9.376], [7.202, 4.17, 9.742], [9.262, 3.897, 6.546], [3.867, 6.323, 8.375], [2.557, 9.058, 10.149], [5.434, 0.229, 7.802], [4.122, 8.143, 5.987], [9.014, 10.203, 10.893], [6.134, 4.733, 8.675], [9.126, 5.378, 7.188], [7.634, 10.082, 6.145], [3.843, 5.244, 7.181], [4.648, 1.191, 19.012], [6.429, 6.643, 22.456], [6.428, 9.366, 22.263], [1.181, 1.35, 18.925], [9.929, 6.642, 22.455], [8.181, 4.157, 24.218], [1.219, 6.463, 19.051], [8.141, 5.268, 20.456], [9.931, 9.366, 22.264], [1.178, 1.716, 24.268], [9.929, 2.864, 23.845], [9.879, 3.884, 20.131], [8.326, 1.233, 18.931], [4.678, 4.157, 24.218], [9.927, 1.392, 22.455], [4.496, 6.498, 18.708], [4.678, 6.965, 24.27], [8.178, 1.715, 24.273], [10.005, 9.077, 20.211], [1.238, 0.026, 20.567], [6.476, 6.966, 19.139], [9.93, 8.113, 23.846], [1.179, 6.965, 24.269], [1.18, 9.408, 24.22], [2.984, -0.193, 18.54], [2.976, 3.845, 20.166], [5.586, 4.543, 18.248], [3.322, 6.776, 14.477], [7.864, 5.244, 17.17], [6.462, 1.89, 18.296], [4.573, 7.897, 20.321], [1.178, 4.158, 24.218], [2.93, 2.863, 23.844], [8.406, 6.539, 18.581], [8.366, 7.973, 20.237], [10.031, -0.123, 18.65], [8.179, 9.406, 24.22], [4.665, -0.068, 20.593], [6.186, -0.74, 18.438], [9.931, 4.117, 22.26], [4.852, 2.697, 20.377], [2.93, 9.366, 22.263], [6.43, 4.117, 22.262], [6.43, 1.392, 22.457], [8.159, -0.006, 20.536], [6.43, 2.864, 23.845], [8.178, 5.528, 22.744], [1.146, 7.927, 20.508], [7.907, 8.078, 17.069], [2.807, 5.172, 18.652], [2.93, 1.391, 22.455], [8.039, 2.788, 20.226], [4.679, 1.716, 24.271], [4.679, 0.277, 22.746], [6.375, 4.013, 20.119], [8.18, 6.965, 24.272], [2.928, 4.117, 22.262], [2.929, 8.113, 23.846], [1.208, 5.273, 20.672], [4.675, 5.248, 20.592], [1.178, 5.527, 22.744], [6.43, 8.113, 23.846], [1.178, 0.277, 22.745], [2.928, 6.643, 22.453], [4.679, 9.407, 24.221], [9.936, 2.414, 18.648], [10.081, 5.267, 18.688], [2.91, 9.033, 20.15], [5.198, 5.4, 15.766], [8.178, 0.277, 22.746], [4.678, 5.528, 22.744], [6.436, 8.749, 20.218], [1.402, 1.031, 16.89], [2.867, 0.133, 16.691], [7.844, 8.36, 12.589], [9.808, 3.925, 14.187], [4.69, 1.827, 12.839], [1.158, 2.817, 20.391], [2.761, 7.687, 18.59], [8.294, 0.577, 16.91], [6.399, 4.521, 16.621], [6.671, 3.043, 15.708], [9.839, 5.621, 13.752], [9.31, 2.384, 13.056], [4.95, 7.611, 17.099], [7.848, 3.236, 12.129], [4.416, 1.049, 16.84], [5.755, 6.822, 13.612], [4.225, 4.446, 13.6], [10.165, 7.827, 18.321], [6.423, 1.172, 16.296], [1.815, 8.068, 14.465], [8.896, 0.382, 13.406], [9.546, 9.356, 16.856], [9.987, 5.901, 12.013], [6.235, 8.696, 16.909]]}, "run_times": ["melt and quench of 2 cells with the learned potential PET-MAD, 64 runs (168 atoms): 2,109 to 6,136 s each on 4 vCPUs (AMD EPYC, Intel Xeon).", "r²SCAN relaxation, 128 runs (168 atoms): 109 to 1,569 s each on 16 vCPUs (AMD EPYC, Intel Xeon).", "HSE06 single point, 4 runs (168 atoms): 424 to 1,477 s each on 16 vCPUs (AMD EPYC, Intel Xeon)."]}